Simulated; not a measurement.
{"formula": "SmAlO3", "space_group": "Pnma", "property": "core-level binding energy in X-ray photoemission", "of": {"line": "O 1s"}, "method": {"name": "HSE06 without the valence electrons' spin–orbit coupling, with a core electron taken out of one atom in a supercell of 80 atoms, and the valence electrons relaxed (ΔSCF)", "program": "our DFT code", "known_error": "In our tests without moments, this calculation in HSE06 missed 25 measured lines of B to Ti by 0.45 eV on average, mostly on the low side."}, "notes": ["The hole leaves the supercell charged. Our DFT code adds 0.54 eV for its periodic images, with the electrons' permittivity of 4.0 to 4.2 that it gives in r²SCAN.", "Counted from the valence band's top, an energy tells as much of that top as of the atom's charge, and a spectrum that is counted from the Fermi level would lie higher.", "The 4f electrons of Sm are held in the core, so the line is counted from a valence band's top that leaves out their levels, though those may be the real crystal's highest filled ones.", "The sites of O are numbered as the structure lists them, and a value without a site is the mean over its atoms.", "The energies are the calculation's own, with no measured line to set their scale. In the supercell, our DFT code's search for a lower state of the electrons was off. Satellites, vibrations and surfaces are left out.", "The remaining notes are on the crystal's structure and ground state.", "Sm is calculated as trivalent, with its 4f electrons held in the core, so their moment and levels are left out. Its PAW file is pslibrary's, regenerated with an added f projector that was set by agreement with VASP.", "Sm's empty 4f level may really lie below the conduction band, and narrow the gap.", "The gap in r²SCAN is usually too narrow, unless a real 4f level lies inside it."], "values": {"binding_energy_from_the_valence_band_top_eV": 526.61, "binding_energy_from_the_valence_band_top_by_site_eV": {"O1": 526.6, "O2": 526.62}, "counted_from": "the valence band's top"}, "structure": {"cell": {"a": 5.291, "b": 7.47, "c": 5.283}, "sites": [["Sm", "4c", 0.0292, 0.25, 0.4927], ["Al", "4a", 0, 0, 0], ["O", "4c", 0.4896, 0.25, 0.568], ["O", "8d", 0.2229, 0.5364, 0.7237]], "relaxed_in": "r²SCAN", "starting_structure": "a measured one from the Crystallography Open Database"}, "ground_state": {"method": "r²SCAN", "program": "our DFT code", "energy_above_hull_meV_per_atom": 0, "magnetic_order_without_4f_moments": "none"}, "notes_on_the_results": {"notes": ["The same calculation in plain r²SCAN gives a mean of 528.05 eV. Part of that difference is the core's own, and alike in all of the element's crystals."]}, "run_times": {"this_property": ["Our DFT code, HSE06 single point (20 atoms, 32 k-points): 62 s on 16 vCPUs (AMD EPYC).", "Our DFT code, r²SCAN DFPT permittivity and Born charges with their ground state (20 atoms, 54 k-points): 61 s on 16 vCPUs (AMD EPYC).", "pydefect, image-charge correction: 2 s on 4 vCPUs (AMD EPYC).", "Our DFT code, HSE06 ΔSCF core-level binding energy from a ground state and a spin-polarised core-hole run (80 atoms, 8 k-points): 37 min on 16 vCPUs (AMD EPYC).", "Our DFT code, HSE06 ΔSCF core-level binding energy from a ground state and a spin-polarised core-hole run (80 atoms, 8 k-points): 22 min on 32 vCPUs (AMD EPYC).", "Our DFT code, r²SCAN single point (20 atoms, 32 k-points): 8 s on 4 vCPUs (AMD EPYC).", "Our DFT code, r²SCAN ΔSCF core-level binding energy from a ground state and a spin-polarised core-hole run, 2 runs (80 atoms, 8 k-points): 69 to 90 s each on 16 vCPUs (AMD EPYC).", "Together these used 23 vCPU-hours."]}}